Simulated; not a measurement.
{"formula": "Mg6Cu2Al", "space_group": "Immm", "property": "optical response and colour of a metal", "method": {"name": "r²SCAN", "program": "dft", "known_error": "In our tests on 21 metals, its reflectance near 633 nm missed the measured one by 4 percentage points in the median, but by 19 to 28 in copper, TiN and AuAl₂, and in an earlier test by 38 in VN."}, "notes": ["The spectrum is that of independent particles, without local fields or spin–orbit coupling. The free electrons' damping isn't calculated, but taken as 0.1 eV. The transitions between bands are smeared by 0.1 eV, and their lifetimes, which would smooth peaks and dips, are left out.", "A reflectance is a flat surface's at normal incidence, and the colour is that of its mirror reflection in daylight. They and ε are means over polarisations. The film is free-standing and has that mean ε, and the sunlight is AM1.5G. The sphere is far smaller than the wavelength, and a value for a range is a mean over photon energy.", "r²SCAN puts the filled d bands of Cu too high, so any transitions from them begin too low, in a true metal by some tenths of an eV.", "The lowest plasmon is taken as the first energy at which ε₁ rises through zero with an ε₂ under 2, or under 5 if that zero is sharp. The strongest peak of energy loss can lie far higher. Over 8 eV ε₁ often grazes zero, so the plasmon can be many eV wide, and another zero could have counted. Its energy hasn't been tested against measurement."], "structure": {"cell": {"a": 8.14, "b": 8.713, "c": 9.658}, "sites": [["Mg", "8l", 0, 0.193, 0.1661], ["Mg", "8m", 0.3033, 0, 0.2498], ["Mg", "8n", 0.3122, 0.2887, 0], ["Cu", "4e", 0.1788, 0, 0], ["Cu", "4i", 0, 0, 0.3749], ["Al", "2b", 0, 0.5, 0.5], ["Al", "2d", 0.5, 0, 0.5]], "relaxed_in": "r²SCAN", "starting_structure": "a calculated one from the Alexandria database"}, "values": {"unscreened_plasma_energy_of_free_electrons_eV": 4.73, "polarisation_of_plasmon_and_onset": "none, as they are those of the mean ε", "lowest_plasmon_eV": 11.55, "interband_onset_eV": null, "reflectance_percent": {"450 nm": 83, "550 nm": 85, "633 nm": 84, "650 nm": 84}, "permittivity_at_633_nm": {"ε1": -30, "ε2": 17}, "interband_ε2": {"0.5 eV": 149, "0.75 eV": 128, "1 eV": 81, "1.25 eV": 51, "1.5 eV": 36, "2 eV": 16, "3 eV": 4.9, "5 eV": 1.8}, "plasmonic_quality_−ε1/ε2_at_633_nm": 1.7, "colour_CIELAB": {"L*": 94, "a*": -1, "b*": 1, "C*": 1}, "sunlight_absorbed_by_an_opaque_piece_percent": 17, "daylight_through_a_10_nm_film_percent": 20, "width_of_hyperbolic_range_eV": 0.0, "absorption_of_a_small_sphere_in_water_um2_per_um3": {"400 to 700 nm": 8.2, "700 to 1350 nm": 1.8}, "mean_interband_ε2_from_800_to_2500_nm": 85}, "ground_state": {"method": "r²SCAN", "program": "dft", "energy_above_hull_meV_per_atom": 82, "magnetic_order": "none"}, "notes_on_the_results": {"notes": ["The free electrons' plasma energy is 4.73 eV (4.7 along a, 4.7 along b and 4.8 along c). With the transitions between bands, the lowest plasmon lies at 11.55 eV, where the mean ε₁ rises through zero and ε₂, with the free electrons' part, is 0.35.", "The mean ε₂ of the transitions between bands is already over 1 at 0.3 eV, the lowest energy that is looked at, so no onset is given. A clear window, in which it stays under 1 just above the plasmon, is looked for only where the plasmon lies under 5 eV.", "At 633 nm, depending on the polarisation, it reflects 85% along a, 82% along b and 86% along c, a contrast of 3 points by the unrounded values.", "The absorption of a small sphere of it in water has no strong, clear peak between 0.5 and 5 eV, but rises to 244 μm² per μm³ by 5 eV. The sphere's plasmon needs ε₁ near −3.5 and a small ε₂."]}, "run_times": {"this_property": ["r²SCAN single point with independent-particle optics (18 atoms, 192 k-points, 48-point k-mesh for the optics, 203 bands, k·p interpolation between the k-points): 56 s on 16 vCPUs (AMD EPYC)."]}}